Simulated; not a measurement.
{"formula": "NbCoGa5", "space_group": "P4/mmm", "property": "plasma frequency and Fermi velocity", "method": {"name": "r²SCAN", "program": "The DFT code and BoltzTraP2 26.3.1", "known_error": "In our tests on 28 metals, its plasma frequencies missed the measured ones by 13% in the median and were mostly too high, most of all in the magnets Fe and FeSn, at 1.7 and 2.6 times the measured."}, "notes": ["BoltzTraP2 interpolated the bands from 3043 irreducible k-points. The sums over the Fermi surface are at 300 K, without spin–orbit coupling. The plasma frequency is Drude's, unscreened. All electrons are taken to have one mean free path λ, which isn't calculated. Correlations that make electrons heavier are left out.", "The remaining notes are on the crystal's structure and ground state.", "r²SCAN puts the magnetic metals Cr, Fe and Co too low in energy beside many of their compounds, so one that has been made can seem unstable, most of all where that element is among its competing phases."], "structure": {"cell": {"a": 4.067, "c": 6.417}, "sites": [["Nb", "1a", 0, 0, 0], ["Co", "1b", 0, 0, 0.5], ["Ga", "1c", 0.5, 0.5, 0], ["Ga", "4i", 0, 0.5, 0.2999]], "relaxed_in": "r²SCAN", "starting_structure": "a calculated one from the Alexandria database"}, "values": {"plasma_frequency_eV": 4.83, "rms_fermi_velocity_1e5_m_per_s": 5.56, "resistivity_times_mean_free_path_1e-16_ohm_m2": 13.2, "lowest_plasma_frequency_eV": 3.29, "highest_plasma_frequency_eV": 5.43, "resistivity_times_mean_free_path_along_best_axis_1e-16_ohm_m2": 10.5, "resistivity_times_mean_free_path_along_worst_axis_1e-16_ohm_m2": 27.2}, "ground_state": {"method": "r²SCAN", "program": "dft", "energy_above_hull_meV_per_atom": 76, "magnetic_order": "none"}, "notes_on_the_results": {"notes": ["The plasma frequency is 5.43 eV in the ab plane and 3.29 along c, with a root mean square of 4.83. On their own k-mesh, these sums have 0.44 states per eV and atom at the Fermi level.", "The resistivity times λ is 10.5 × 10⁻¹⁶ Ω m² in the ab plane and 27.2 along c, with a harmonic mean of 13.2."]}, "run_times": {"this_property": ["r²SCAN single point with band energies, 2 runs (7 atoms, 392 k-points): 10 s (bands at 75 k-points) and 11 s (bands at 180 k-points) on 4 vCPUs (AMD EPYC).", "r²SCAN single point with band energies, 8 runs (7 atoms, 392 k-points): from 9 s (bands at 320 k-points) to 13 s (bands at 1,522 k-points) on 16 vCPUs (AMD EPYC), summing to 78 s.", "BoltzTraP2, band interpolation and Boltzmann transport, 5 runs (7 atoms, 4 bands): from 6 s (75 irreducible k-points) to 72 s (3,043 irreducible k-points) on 4 vCPUs (AMD EPYC), summing to 1.7 min.", "Together these used 29 vCPU-minutes."]}}